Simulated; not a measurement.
{"formula": "LaFeZn11", "space_group": "C2/m", "property": "relaxed structure and formation energy", "method": {"name": "r²SCAN", "program": "dft", "known_error": "On magnetic metals in our tests, it missed measured formation enthalpies by 0.08 eV per atom and volumes by 2% on average. Its competing phases and elements may have used any of our builds. Put on one zero, their energies agreed within 0.13 meV per atom in nine of ten, but about one magnetic run in fifty ended in another state."}, "notes": ["A learned potential took the relaxation's first steps, and DFT finished it. No distortion of lower symmetry was looked for, except any that an order of spins or orbitals brings, so the crystal may be unstable against one.", "The hull is built from a list of measured and predicted phases of these elements, in the same method. Most of those were relaxed by a learned potential and then loosely by DFT, which in a few left the potential's cell as it was.", "In our tests the cohesive energies of 22 transition metals missed by 0.4 eV per atom on average, and a compound carries its elements' errors in proportion.", "The states at the Fermi level are averaged over about 0.1 eV.", "A label such as Zn1 counts that element's sites, in the structure's order.", "Our list of phases has no other structure of this formula, so none was compared.", "r²SCAN puts the magnetic metals Cr, Fe and Co too low in energy beside many of their compounds, so one that has been made can seem unstable, most of all where that element is among its competing phases. In our tests, the formation energies of CoSb, Co₂P, Zr₂Co, HfCo₂, FeGe, FeSi and Cr₃Si lay about 0.1 to 0.2 eV per atom above measured ones, but those of Pt's alloys with Cr or Fe (CrPt₃, FePt, FePt₃ and Fe₃Pt) lay about as far below.", "r²SCAN can give a metal moments that are too large, or that the real one lacks, and can choose the wrong order."], "structure": {"cell": {"a": 5.032, "b": 12.685, "c": 6.808, "beta": 111.11}, "sites": [["La", "2a", 0, 0, 0], ["Fe", "2d", 0, 0.5, 0.5], ["Zn", "2c", 0, 0, 0.5], ["Zn", "4e", 0.25, 0.25, 0], ["Zn", "8j", 0.1093, 0.3868, 0.2305], ["Zn", "8j", 0.1909, 0.1763, 0.3589]], "relaxed_in": "r²SCAN", "before_relaxation": {"source": "a calculated one from the Alexandria database", "space_group": "C2/m", "cell": {"a": 5.083, "b": 12.884, "c": 6.851, "beta": 111.22}, "sites": [["La", "2a", 0, 0, 0], ["Fe", "2d", 0, 0.5, 0.5], ["Zn", "2c", 0, 0, 0.5], ["Zn", "4e", 0.25, 0.25, 0], ["Zn", "8j", 0.1087, 0.3881, 0.2287], ["Zn", "8j", 0.1974, 0.1734, 0.3623]]}}, "values": {"formation_energy_eV_per_atom": -0.173, "energy_above_hull_meV_per_atom": 74, "cohesive_energy_eV_per_atom": 2.08, "band_gap_eV": 0.0, "states_at_fermi_level_per_eV_per_atom": 0.29, "unenhanced_sommerfeld_coefficient_mJ_per_K2_per_mol_of_atoms": 0.67, "density_g_per_cm3": 7.49, "volume_Å3_per_atom": 15.59, "magnetic_order": "antiferromagnetic", "kind_of_order_is_decided_in_this_method": true, "net_moment_μB_per_formula_unit": 0.0, "dimensions_of_bonding": 3, "is_polar": false, "nearest_neighbours_Å": {"Fe–Zn": 2.52, "Zn–Zn": 2.52, "La–Zn": 3.19}, "neighbours": {"La": "18 Zn at 3.19 to 3.41 Å and 2 Fe at 3.43 Å", "Fe": "10 Zn (2 at 2.52, 4 at 2.54 and 4 at 2.70 Å) and 2 La at 3.43 Å [icosahedron]", "Zn1": "2 Fe at 2.52 Å, 8 Zn (4 at 2.59 and 4 at 2.74 Å) and 2 La at 3.40 Å [icosahedron]", "Zn2": "10 Zn at 2.52 to 2.80 Å and 2 La at 3.41 Å [icosahedron]", "Zn3": "1 Fe at 2.54 Å, 9 Zn at 2.59 to 2.93 Å and 2 La at 3.23 and 3.26 Å [distorted icosahedron]", "Zn4": "12 Zn at 2.59 to 3.17 Å, 1 Fe at 2.70 Å and 1 La at 3.19 Å"}, "lowest_mixture_of_other_formulas": [{"formula": "LaZn11", "space_group": "I4_1/amd", "share_of_atoms": 0.923, "formation_energy_eV_per_atom": -0.268, "structure_is_from": "the Materials Project"}, {"formula": "Fe", "share_of_atoms": 0.077}], "energy_above_that_mixture_meV_per_atom": 74}, "notes_on_the_results": {"notes": ["The formation energy is relative to double hcp La, ferromagnetic bcc Fe and hcp Zn."]}, "run_times": {"relaxation_and_ground_state": ["The learned potential PET-OMat, first guess at the structure, which DFT may not use (13 atoms): 8 s on 4 vCPUs (AMD EPYC).", "r²SCAN single point (13 atoms, 48 k-points, spin-polarised): 20 s on 4 vCPUs (AMD EPYC).", "r²SCAN single point, 13 runs: from 10 s (13 atoms, 240 k-points, light settings) to 44 s (26 atoms, 240 k-points, spin-polarised) on 16 vCPUs (AMD EPYC), summing to 5.2 min.", "r²SCAN relaxation, 2 runs (spin-polarised): 32 s (13 atoms, 192 k-points, 5 steps) and 32 s (26 atoms, 96 k-points, 4 steps) on 16 vCPUs (AMD EPYC).", "r²SCAN single point with band energies (26 atoms, 240 k-points, bands at 198 k-points, spin-polarised): 2.5 min on 16 vCPUs (AMD EPYC).", "Together these used 2.3 vCPU-hours."]}}